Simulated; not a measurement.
{"subject": "A step of wet etching: the Si–N bond of SiF₃–NHSiH₃, attacked in water by HF₂⁻, with 2 further water molecules", "context": "The cluster is a free molecule that stands for one site of silicon nitride, with no lattice to hold it. The etchant is met in buffered and dilute HF. Clusters and etchants are crossed systematically, so this needn't be a workable etch, and one step's rate isn't a film's etch rate.", "cluster_smiles": "F[Si:1](F)(F)[NH:2][SiH3]", "etchant_smiles": "[F-:3].F", "numbered_atoms": "1 is the centre, 2 leaves it, and 3 or an atom like it attacks. Protons on N, O, S and halogens are free to move, so the names are of the starting forms.", "total_charge": -1, "method": {"search": "A learned potential (OrbMol-v2), with a correction for the solvent that we fitted to DFT, searched at random for the complexes, intermediates and saddles, with protons passing directly or by way of the other molecules. It kept only paths on which the named etchant breaks the named bond, though a water may bind the centre too, and which leave the cluster's other bonds whole. So an attack by another of the molecules, on another bond or on a capping group may be faster. Most of that search ran on a quicker network that we taught to copy the potential, which then refined the lowest. All structures are closed shells, so no path by way of radicals, or of the solid's own electrons and holes, was searched.", "structures_and_vibrations": "B3LYP-D4 in PySCF, in a C-PCM continuum of water with SMD's radii (but at least 2 Å for metals), then converged the lowest candidates, followed each saddle downhill to both its ends by relaxations in short steps, and gave the vibrations, by differences of its forces. Its basis is def2-SVP on H to F, and def2-TZVP on heavier atoms without the main groups' f functions, with diffuse functions on N, chalcogens and halogens. Every structure, vibration and energy here is from DFT or beyond. ", "energies": "Final energies are single points by PySCF, in the def2-TZVPD basis with density fitting, in SMD's continuum of water at 25 °C, with SMD18's radii for Br and I and at least 2 Å for each metal. Elements past Kr have def2's scalar-relativistic core potentials, and there is no other relativity, no spin–orbit coupling and no counterpoise correction. The second continuum is C-PCM, with 1.2 times the van der Waals radii (1.32 Å for H, and at least 2.4 Å for metals) and no surface tensions. The values in a vacuum are on the same structures. There most ions with two or more negative charges don't bind their last electrons, which only the basis holds in. CCSD(T) is a composite estimate of its basis limit in a vacuum, with ωB97M-V's solvation energy added: Hartree–Fock in quadruple zeta, MP2's correlation extrapolated from triple and quadruple zeta (both by PySCF), and Psi4's DLPNO-CCSD(T) less its local MP2 in triple zeta, with its normal cut-offs, but for a tight one on pairs and looser ones on triples. The bases are jun-cc-pV(n+d)Z for H, B to F and Al to Cl, cc-pwCVnZ for the d block, and aug-cc-pwCVnZ less its highest diffuse shell for the heavier p block, with core potentials from Cu on. The d block's outer cores and the heavier p block's d shells are correlated, and other cores are frozen. On 14 small reactions of ours, the local approximation was 0.014 eV (0.6% of their mean size) from canonical CCSD(T) on average, and at most 0.04 eV (3%), and bound every complex a little too weakly.", "charges_and_bond_orders": "Charges, Wiberg's bond orders (both in intrinsic atomic orbitals) and frontier levels are ωB97M-V's in SMD. Atoms are numbered by their lines in that point's own structure, and angles are in degrees.", "free_energies": "A free energy adds to each method's energy the zero-point and thermal terms of a rigid rotor and harmonic oscillator, with Grimme's free-rotor entropy for soft modes, at 1 mol/L. Each state is the lowest arrangement that was found for it, with no symmetry number or entropy of conformers, so values are for one bond. Changes of conformer and of hydrogen bonds, the moves of protons away from an intermediate's centre or within the reactants' and products' complexes, and a metal's uptake of water are all taken to be fast.", "barriers_and_rates": "The barrier is the largest rise in free energy along the path, from the separate reactants, their complex, or any intermediate that is reached before that rise's top. B3LYP-D4, with estimated thermal terms, judges which minima off the path are so reached. But where such a minimum seemed deep enough to raise the barrier, and its way in lay within about 30 kJ/mol of that top, ωB97M-V at 25 °C settles it for all methods. Every method's barrier is along the path that is lowest by ωB97M-V, which needn't be its own lowest. Rates are Eyring's, with no tunnelling or recrossing. The continuum is that of pure water at 25 °C at every temperature, which is a rough stand-in for a hot or concentrated bath, and its own entropy is counted in the energy. Bringing molecules together costs a gas's entropy here, so a barrier from the separate reactants probably grows too fast with temperature, by roughly 15 kJ/mol in 100 K, and these rates give no reliable activation energy."}, "known_errors": "These calculations missed their check against measurements, in every method. On 31 measured rates of molecules in water, ωB97M-V's barriers are 13 kJ/mol (17%) off on average, which is over a hundredfold in rate. It orders 49 of 53 clearly different pairs of molecules' rates rightly, but its differences are about as far off as the measured ones are large. Against 19 etch rates of Si, Ge and their compounds, each taken as one site's barrier, it's 27 kJ/mol (30%) off, and orders only 16 of 21 clear pairs rightly, so it doesn't predict selectivities. Its 22 activation energies are 30 kJ/mol (51%) too low on average. No molecule tested an oxidation, fluoride's attack on Si, or any bond of Si or Ge but Si–O, and nothing tested HfO₂, ZrO₂, a low-k film or any III–V compound but AlN. For Si–N bonds, ωB97M-V's barriers are 38 kJ/mol (40%) too low on average against six etch rates of silicon nitride, and they wrongly make it faster than silica in dilute HF. In our own tests, three new searches in place of the one, with an earlier and less thorough way of following them up, moved 102 barriers by 4 kJ/mol (6%) on average, 13 of them by over 10, and by at most 26. Converging and vibrating the structures again in a triple-zeta basis on every atom moved 21 smaller cases' barriers by 1.2 kJ/mol (1.4%) on average, and by at most 4. The forces leave out the grid's response. Adding it, on a finer grid, moved 34 structures' free energies by 0.3 kJ/mol on average (0.4% of a typical barrier), and by at most 3.", "separate_reactants": {"about": "The zero of every level is the cluster alone at 1 mol/L, and the etchant together with its waters at 1 mol/L, each in the continuum. The etchant's waters are arranged as in a further search, for forms with fewer hydrogen bonds, whose softer vibrations lower the free energy. ", "cluster": {"centre": "Si2", "centre's_charge": 2.09, "centre's_neighbours": [{"atoms": "Si2–N5", "group": "NH(Si), which leaves", "length_ang": 1.665, "bond_order": 0.86, "charge": -1.22, "hydrogen_bonds_accepted": 0}, {"atoms": "Si2–F1", "group": "F", "length_ang": 1.595, "bond_order": 0.65, "charge": -0.57, "hydrogen_bonds_accepted": 0, "angle_from_the_leaving_atom": 115}, {"atoms": "Si2–F3", "group": "F", "length_ang": 1.59, "bond_order": 0.65, "charge": -0.57, "hydrogen_bonds_accepted": 0, "angle_from_the_leaving_atom": 111}, {"atoms": "Si2–F4", "group": "F", "length_ang": 1.592, "bond_order": 0.65, "charge": -0.57, "hydrogen_bonds_accepted": 0, "angle_from_the_leaving_atom": 113}], "highest_filled_eV": -10.574, "lowest_empty_eV": 0.729, "imaginary_modes_counted_as_real_per_cm": ["52i"]}, "etchant_with_its_waters": {"molecules": "HF₂⁻ + 2 H₂O", "highest_filled_eV": -11.267, "imaginary_modes_counted_as_real_per_cm": ["16i", "4i"]}}, "mechanism": "associative: the centre takes a new group, and the bond breaks afterwards", "lowest_path_found": [{"point": "the reactants' complex", "molecules": "Si₂H₄NF₃ + HF₂⁻ + 2 H₂O", "free_energy_at_25_C_kJ_per_mol": {"ωB97M-V": 29.3, "PBE0-D3(BJ)": 29.7, "r²SCAN-D4": 22.6, "LC-ωPBE-D3(BJ)": 33.6, "CCSD(T)": 34.6, "ωB97M-V in C-PCM": 30.9}, "energy_without_thermal_terms_by_ωB97M-V_kJ_per_mol": -33.2, "centre": "Si2", "centre's_charge": 2.07, "centre's_neighbours": [{"atoms": "Si2–N5", "group": "NH(Si), which leaves", "length_ang": 1.661, "bond_order": 0.87, "charge": -1.23, "hydrogen_bonds_accepted": 0}, {"atoms": "Si2–F1", "group": "F", "length_ang": 1.597, "bond_order": 0.64, "charge": -0.57, "hydrogen_bonds_accepted": 0, "angle_from_the_leaving_atom": 117}, {"atoms": "Si2–F3", "group": "F", "length_ang": 1.593, "bond_order": 0.65, "charge": -0.57, "hydrogen_bonds_accepted": 0, "angle_from_the_leaving_atom": 113}, {"atoms": "Si2–F4", "group": "F", "length_ang": 1.596, "bond_order": 0.65, "charge": -0.57, "hydrogen_bonds_accepted": 0, "angle_from_the_leaving_atom": 111}]}, {"point": "saddle 1", "what": "Between the two ends of its descents, Si2–F7 forms and H15 moves from F7 to F8.", "unstable_mode_per_cm": "56i", "that_mode_mostly_changes": ["Si2–F7"], "free_energy_at_25_C_kJ_per_mol": {"ωB97M-V": 29.7, "PBE0-D3(BJ)": 34.1, "r²SCAN-D4": 23.0, "LC-ωPBE-D3(BJ)": 37.0, "CCSD(T)": 36.0, "ωB97M-V in C-PCM": 31.7}, "energy_without_thermal_terms_by_ωB97M-V_kJ_per_mol": -33.2, "centre": "Si2", "centre's_charge": 2.05, "centre's_neighbours": [{"atoms": "Si2–N5", "group": "NH(Si), which leaves", "length_ang": 1.669, "bond_order": 0.86, "charge": -1.21, "hydrogen_bonds_accepted": 0}, {"atoms": "Si2–F1", "group": "F", "length_ang": 1.595, "bond_order": 0.65, "charge": -0.57, "hydrogen_bonds_accepted": 0, "angle_from_the_leaving_atom": 119}, {"atoms": "Si2–F3", "group": "F", "length_ang": 1.593, "bond_order": 0.65, "charge": -0.57, "hydrogen_bonds_accepted": 0, "angle_from_the_leaving_atom": 117}, {"atoms": "Si2–F4", "group": "F", "length_ang": 1.607, "bond_order": 0.62, "charge": -0.58, "hydrogen_bonds_accepted": 0, "angle_from_the_leaving_atom": 106}, {"atoms": "Si2–F7", "group": "F", "length_ang": 2.729, "bond_order": 0.08, "charge": -0.62, "hydrogen_bonds_accepted": 2, "angle_from_the_leaving_atom": 79}], "other_changing_bonds": [{"atoms": "F7–H15", "length_ang": 1.18, "bond_order": 0.38}, {"atoms": "F8–H15", "length_ang": 1.107, "bond_order": 0.44}]}, {"point": "intermediate 1", "what": "an adduct", "molecules": "Si₂H₄NF₄⁻ + HF + 2 H₂O", "free_energy_at_25_C_kJ_per_mol": {"ωB97M-V": -11.7, "PBE0-D3(BJ)": -8.3, "r²SCAN-D4": -15.6, "LC-ωPBE-D3(BJ)": -6.9, "CCSD(T)": -7.3, "ωB97M-V in C-PCM": -14.0}, "energy_without_thermal_terms_by_ωB97M-V_kJ_per_mol": -88.7, "centre": "Si2", "centre's_charge": 2.0, "centre's_neighbours": [{"atoms": "Si2–N5", "group": "NH(Si), which leaves", "length_ang": 1.729, "bond_order": 0.74, "charge": -1.19, "hydrogen_bonds_accepted": 1}, {"atoms": "Si2–F1", "group": "F", "length_ang": 1.701, "bond_order": 0.5, "charge": -0.64, "hydrogen_bonds_accepted": 0, "angle_from_the_leaving_atom": 91}, {"atoms": "Si2–F3", "group": "F", "length_ang": 1.638, "bond_order": 0.6, "charge": -0.6, "hydrogen_bonds_accepted": 0, "angle_from_the_leaving_atom": 124}, {"atoms": "Si2–F4", "group": "F", "length_ang": 1.639, "bond_order": 0.59, "charge": -0.6, "hydrogen_bonds_accepted": 0, "angle_from_the_leaving_atom": 122}, {"atoms": "Si2–F8", "group": "F", "length_ang": 1.722, "bond_order": 0.48, "charge": -0.62, "hydrogen_bonds_accepted": 1, "angle_from_the_leaving_atom": 91}]}, {"point": "saddle 2", "what": "Between the two ends of its descents, H15 moves from F8 to N5.", "unstable_mode_per_cm": "344i", "that_mode_mostly_changes": ["F8–H15", "N5–H15"], "free_energy_at_25_C_kJ_per_mol": {"ωB97M-V": 0.7, "PBE0-D3(BJ)": 1.3, "r²SCAN-D4": -9.1, "LC-ωPBE-D3(BJ)": 3.0, "CCSD(T)": 7.6, "ωB97M-V in C-PCM": -1.2}, "energy_without_thermal_terms_by_ωB97M-V_kJ_per_mol": -67.7, "note": "By ωB97M-V, with the thermal terms, it lies under a neighbouring minimum, and so is no barrier from that side.", "centre": "Si2", "centre's_charge": 2.04, "centre's_neighbours": [{"atoms": "Si2–N5", "group": "NH₂(Si), which leaves", "length_ang": 1.79, "bond_order": 0.61, "charge": -1.07, "hydrogen_bonds_accepted": 0}, {"atoms": "Si2–F1", "group": "F", "length_ang": 1.633, "bond_order": 0.61, "charge": -0.6, "hydrogen_bonds_accepted": 0, "angle_from_the_leaving_atom": 121}, {"atoms": "Si2–F3", "group": "F", "length_ang": 1.632, "bond_order": 0.61, "charge": -0.6, "hydrogen_bonds_accepted": 0, "angle_from_the_leaving_atom": 121}, {"atoms": "Si2–F4", "group": "F", "length_ang": 1.694, "bond_order": 0.51, "charge": -0.63, "hydrogen_bonds_accepted": 0, "angle_from_the_leaving_atom": 90}, {"atoms": "Si2–F7", "group": "F", "length_ang": 1.682, "bond_order": 0.53, "charge": -0.64, "hydrogen_bonds_accepted": 0, "angle_from_the_leaving_atom": 91}], "other_changing_bonds": [{"atoms": "N5–H15", "length_ang": 1.222, "bond_order": 0.49}, {"atoms": "F8–H15", "length_ang": 1.225, "bond_order": 0.33}]}, {"point": "intermediate 2", "what": "an adduct", "molecules": "Si₂H₅NF₄ + F⁻ + 2 H₂O", "free_energy_at_25_C_kJ_per_mol": {"ωB97M-V": 7.3, "PBE0-D3(BJ)": 7.9, "r²SCAN-D4": -1.9, "LC-ωPBE-D3(BJ)": 9.2, "CCSD(T)": 14.2, "ωB97M-V in C-PCM": 5.7}, "energy_without_thermal_terms_by_ωB97M-V_kJ_per_mol": -66.8, "centre": "Si2", "centre's_charge": 2.04, "centre's_neighbours": [{"atoms": "Si2–N5", "group": "NH₂(Si), which leaves", "length_ang": 1.803, "bond_order": 0.59, "charge": -1.04, "hydrogen_bonds_accepted": 0}, {"atoms": "Si2–F1", "group": "F", "length_ang": 1.629, "bond_order": 0.61, "charge": -0.59, "hydrogen_bonds_accepted": 0, "angle_from_the_leaving_atom": 120}, {"atoms": "Si2–F3", "group": "F", "length_ang": 1.691, "bond_order": 0.51, "charge": -0.63, "hydrogen_bonds_accepted": 0, "angle_from_the_leaving_atom": 89}, {"atoms": "Si2–F4", "group": "F", "length_ang": 1.631, "bond_order": 0.61, "charge": -0.59, "hydrogen_bonds_accepted": 0, "angle_from_the_leaving_atom": 121}, {"atoms": "Si2–F7", "group": "F", "length_ang": 1.679, "bond_order": 0.53, "charge": -0.64, "hydrogen_bonds_accepted": 0, "angle_from_the_leaving_atom": 90}]}, {"point": "saddle 3", "what": "Between the two ends of its descents, Si2–O10 forms and H15 moves from O10 to F7.", "unstable_mode_per_cm": "79i", "that_mode_mostly_changes": ["Si2–O10"], "free_energy_at_25_C_kJ_per_mol": {"ωB97M-V": 4.3, "PBE0-D3(BJ)": 10.3, "r²SCAN-D4": -2.1, "LC-ωPBE-D3(BJ)": 8.6, "CCSD(T)": 10.0, "ωB97M-V in C-PCM": 10.7}, "energy_without_thermal_terms_by_ωB97M-V_kJ_per_mol": -74.1, "note": "By ωB97M-V, with the thermal terms, it lies under a neighbouring minimum, and so is no barrier from that side.", "centre": "Si2", "centre's_charge": 2.04, "centre's_neighbours": [{"atoms": "Si2–N5", "group": "NH₂(Si), which leaves", "length_ang": 1.909, "bond_order": 0.49, "charge": -0.98, "hydrogen_bonds_accepted": 0}, {"atoms": "Si2–F1", "group": "F", "length_ang": 1.622, "bond_order": 0.6, "charge": -0.6, "hydrogen_bonds_accepted": 0, "angle_from_the_leaving_atom": 93}, {"atoms": "Si2–F3", "group": "F", "length_ang": 1.64, "bond_order": 0.58, "charge": -0.59, "hydrogen_bonds_accepted": 0, "angle_from_the_leaving_atom": 87}, {"atoms": "Si2–F4", "group": "F", "length_ang": 1.657, "bond_order": 0.58, "charge": -0.62, "hydrogen_bonds_accepted": 0, "angle_from_the_leaving_atom": 171}, {"atoms": "Si2–F8", "group": "F", "length_ang": 1.635, "bond_order": 0.59, "charge": -0.6, "hydrogen_bonds_accepted": 0, "angle_from_the_leaving_atom": 87}, {"atoms": "Si2–O10", "group": "OH₂", "length_ang": 3.148, "bond_order": 0.05, "charge": -0.84, "hydrogen_bonds_accepted": 0, "angle_from_the_leaving_atom": 87}]}, {"point": "intermediate 3", "what": "an adduct", "molecules": "Si₂H₆NOF₄⁻ + HF + H₂O", "free_energy_at_25_C_kJ_per_mol": {"ωB97M-V": -48.9, "PBE0-D3(BJ)": -39.7, "r²SCAN-D4": -54.8, "LC-ωPBE-D3(BJ)": -45.6, "CCSD(T)": -37.8, "ωB97M-V in C-PCM": -49.9}, "energy_without_thermal_terms_by_ωB97M-V_kJ_per_mol": -129.9, "centre": "Si2", "centre's_charge": 1.97, "centre's_neighbours": [{"atoms": "Si2–N5", "group": "NH₂(Si), which leaves", "length_ang": 1.974, "bond_order": 0.42, "charge": -0.94, "hydrogen_bonds_accepted": 0}, {"atoms": "Si2–F1", "group": "F", "length_ang": 1.686, "bond_order": 0.53, "charge": -0.64, "hydrogen_bonds_accepted": 0, "angle_from_the_leaving_atom": 179}, {"atoms": "Si2–F3", "group": "F", "length_ang": 1.698, "bond_order": 0.5, "charge": -0.65, "hydrogen_bonds_accepted": 0, "angle_from_the_leaving_atom": 87}, {"atoms": "Si2–F4", "group": "F", "length_ang": 1.687, "bond_order": 0.51, "charge": -0.65, "hydrogen_bonds_accepted": 0, "angle_from_the_leaving_atom": 88}, {"atoms": "Si2–F8", "group": "F", "length_ang": 1.702, "bond_order": 0.5, "charge": -0.63, "hydrogen_bonds_accepted": 0, "angle_from_the_leaving_atom": 88}, {"atoms": "Si2–O10", "group": "OH", "length_ang": 1.791, "bond_order": 0.5, "charge": -0.8, "hydrogen_bonds_accepted": 1, "angle_from_the_leaving_atom": 89}]}, {"point": "saddle 4", "what": "Between the two ends of its descents, Si2–N5 breaks.", "unstable_mode_per_cm": "72i", "that_mode_mostly_changes": ["Si2–N5"], "free_energy_at_25_C_kJ_per_mol": {"ωB97M-V": -18.8, "PBE0-D3(BJ)": -11.0, "r²SCAN-D4": -23.6, "LC-ωPBE-D3(BJ)": -11.3, "CCSD(T)": -12.1, "ωB97M-V in C-PCM": -23.5}, "energy_without_thermal_terms_by_ωB97M-V_kJ_per_mol": -89.4, "centre": "Si2", "centre's_charge": 2.04, "centre's_neighbours": [{"atoms": "Si2–N5", "group": "NH₂(Si), which leaves", "length_ang": 3.206, "bond_order": 0.04, "charge": -1.03, "hydrogen_bonds_accepted": 0}, {"atoms": "Si2–F1", "group": "F", "length_ang": 1.637, "bond_order": 0.58, "charge": -0.61, "hydrogen_bonds_accepted": 0, "angle_from_the_leaving_atom": 174}, {"atoms": "Si2–F3", "group": "F", "length_ang": 1.68, "bond_order": 0.53, "charge": -0.64, "hydrogen_bonds_accepted": 0, "angle_from_the_leaving_atom": 85}, {"atoms": "Si2–F4", "group": "F", "length_ang": 1.692, "bond_order": 0.52, "charge": -0.64, "hydrogen_bonds_accepted": 0, "angle_from_the_leaving_atom": 87}, {"atoms": "Si2–F8", "group": "F", "length_ang": 1.648, "bond_order": 0.58, "charge": -0.61, "hydrogen_bonds_accepted": 0, "angle_from_the_leaving_atom": 68}, {"atoms": "Si2–O10", "group": "OH", "length_ang": 1.685, "bond_order": 0.66, "charge": -0.87, "hydrogen_bonds_accepted": 1, "angle_from_the_leaving_atom": 75}], "other_imaginary_modes_counted_as_real_per_cm": ["10i"]}, {"point": "the products' complex", "molecules": "SiHOF₅²⁻ + SiH₆N⁺ + H₂O", "free_energy_at_25_C_kJ_per_mol": {"ωB97M-V": -64.0, "PBE0-D3(BJ)": -48.6, "r²SCAN-D4": -68.8, "LC-ωPBE-D3(BJ)": -54.9, "CCSD(T)": -52.4, "ωB97M-V in C-PCM": -61.9}, "energy_without_thermal_terms_by_ωB97M-V_kJ_per_mol": -154.1, "centre": "Si2", "centre's_charge": 1.98, "centre's_neighbours": [{"atoms": "Si2–N5", "group": "NH₃(Si), which leaves", "length_ang": 3.655, "bond_order": 0, "charge": -0.81, "hydrogen_bonds_accepted": 0}, {"atoms": "Si2–F1", "group": "F", "length_ang": 1.709, "bond_order": 0.51, "charge": -0.66, "hydrogen_bonds_accepted": 0}, {"atoms": "Si2–F3", "group": "F", "length_ang": 1.709, "bond_order": 0.5, "charge": -0.66, "hydrogen_bonds_accepted": 0}, {"atoms": "Si2–F4", "group": "F", "length_ang": 1.708, "bond_order": 0.5, "charge": -0.66, "hydrogen_bonds_accepted": 0}, {"atoms": "Si2–F7", "group": "F", "length_ang": 1.75, "bond_order": 0.45, "charge": -0.63, "hydrogen_bonds_accepted": 1}, {"atoms": "Si2–F8", "group": "F", "length_ang": 1.715, "bond_order": 0.48, "charge": -0.64, "hydrogen_bonds_accepted": 0}, {"atoms": "Si2–O10", "group": "OH", "length_ang": 1.769, "bond_order": 0.54, "charge": -0.9, "hydrogen_bonds_accepted": 1}]}], "barrier": {"at_25_C_kJ_per_mol": {"ωB97M-V": 30.1, "PBE0-D3(BJ)": 34.1, "r²SCAN-D4": 31.3, "LC-ωPBE-D3(BJ)": 37.0, "CCSD(T)": 36.0, "ωB97M-V in C-PCM": 31.7}, "range_over_the_methods_kJ_per_mol": 6.9, "that_range_as_percent_of_ωB97M-V's_barrier": 23, "by_ωB97M-V_it_runs": "from intermediate 3 to saddle 4", "its_parts_by_ωB97M-V_kJ_per_mol": {"energy_in_a_vacuum": -0.7, "the_continuum": 41.2, "zero_point_energy": -4.5, "thermal_enthalpy": 2.0, "minus_T_times_entropy": -8.0}, "the_same_rise_by_the_structures'_B3LYP-D4_kJ_per_mol": 30.9}, "rates": [{"celsius": 25, "barrier_by_ωB97M-V_kJ_per_mol": 30.1, "log10_of_the_rate_per_second_with_1_mol_per_L_of_etchant": {"ωB97M-V": 7.5, "PBE0-D3(BJ)": 6.8, "r²SCAN-D4": 7.3, "LC-ωPBE-D3(BJ)": 6.3, "CCSD(T)": 6.5, "ωB97M-V in C-PCM": 7.2}}, {"celsius": 80, "barrier_by_ωB97M-V_kJ_per_mol": 40.5, "log10_of_the_rate_per_second_with_1_mol_per_L_of_etchant": {"ωB97M-V": 6.9, "PBE0-D3(BJ)": 6.2, "r²SCAN-D4": 7.9, "LC-ωPBE-D3(BJ)": 5.8, "CCSD(T)": 5.9, "ωB97M-V in C-PCM": 6.6}}], "another_path": {"mechanism": "associative: the centre takes a new group, and the bond breaks afterwards", "points": ["the reactants' complex", {"point": "saddle 5", "what": "Between the two ends of its descents, Si2–O10 forms and H11 moves from F8 to F7.", "unstable_mode_per_cm": "35i", "that_mode_mostly_changes": ["Si2–O10"], "free_energy_at_25_C_kJ_per_mol": {"ωB97M-V": 32.3, "PBE0-D3(BJ)": 34.6, "r²SCAN-D4": 25.9, "LC-ωPBE-D3(BJ)": 38.2, "CCSD(T)": 37.1, "ωB97M-V in C-PCM": 33.4}, "energy_without_thermal_terms_by_ωB97M-V_kJ_per_mol": -31.7, "centre": "Si2", "centre's_charge": 2.06, "centre's_neighbours": [{"atoms": "Si2–N5", "group": "NH(Si), which leaves", "length_ang": 1.661, "bond_order": 0.87, "charge": -1.22, "hydrogen_bonds_accepted": 0}, {"atoms": "Si2–F1", "group": "F", "length_ang": 1.596, "bond_order": 0.64, "charge": -0.57, "hydrogen_bonds_accepted": 0, "angle_from_the_leaving_atom": 117}, {"atoms": "Si2–F3", "group": "F", "length_ang": 1.593, "bond_order": 0.65, "charge": -0.57, "hydrogen_bonds_accepted": 0, "angle_from_the_leaving_atom": 114}, {"atoms": "Si2–F4", "group": "F", "length_ang": 1.598, "bond_order": 0.64, "charge": -0.58, "hydrogen_bonds_accepted": 0, "angle_from_the_leaving_atom": 110}, {"atoms": "Si2–O10", "group": "OH₂", "length_ang": 3.317, "bond_order": 0.03, "charge": -0.84, "hydrogen_bonds_accepted": 0, "angle_from_the_leaving_atom": 81}], "other_changing_bonds": [{"atoms": "F7–H11", "length_ang": 1.233, "bond_order": 0.34}, {"atoms": "F8–H11", "length_ang": 1.07, "bond_order": 0.48}], "other_imaginary_modes_counted_as_real_per_cm": ["12i"]}, {"point": "intermediate 4", "what": "an adduct", "molecules": "Si₂H₆NOF₃ + HF₂⁻ + H₂O", "free_energy_at_25_C_kJ_per_mol": {"ωB97M-V": 15.8, "PBE0-D3(BJ)": 15.8, "r²SCAN-D4": 6.0, "LC-ωPBE-D3(BJ)": 16.8, "CCSD(T)": 24.3, "ωB97M-V in C-PCM": 12.3}, "energy_without_thermal_terms_by_ωB97M-V_kJ_per_mol": -57.0, "centre": "Si2", "centre's_charge": 1.98, "centre's_neighbours": [{"atoms": "Si2–N5", "group": "NH(Si), which leaves", "length_ang": 1.713, "bond_order": 0.78, "charge": -1.2, "hydrogen_bonds_accepted": 0}, {"atoms": "Si2–F1", "group": "F", "length_ang": 1.703, "bond_order": 0.49, "charge": -0.64, "hydrogen_bonds_accepted": 0, "angle_from_the_leaving_atom": 91}, {"atoms": "Si2–F3", "group": "F", "length_ang": 1.69, "bond_order": 0.51, "charge": -0.65, "hydrogen_bonds_accepted": 0, "angle_from_the_leaving_atom": 93}, {"atoms": "Si2–F4", "group": "F", "length_ang": 1.641, "bond_order": 0.59, "charge": -0.6, "hydrogen_bonds_accepted": 0, "angle_from_the_leaving_atom": 122}, {"atoms": "Si2–O10", "group": "OH₂", "length_ang": 1.729, "bond_order": 0.56, "charge": -0.73, "hydrogen_bonds_accepted": 0, "angle_from_the_leaving_atom": 124}]}, {"point": "saddle 6", "what": "Between the two ends of its descents, H17 moves from O10 to O9 and H19 moves from F8 to F7.", "unstable_mode_per_cm": "454i", "that_mode_mostly_changes": ["O10–H17", "O9–H17"], "free_energy_at_25_C_kJ_per_mol": {"ωB97M-V": 22.1, "PBE0-D3(BJ)": 19.3, "r²SCAN-D4": 7.4, "LC-ωPBE-D3(BJ)": 20.8, "CCSD(T)": 34.5, "ωB97M-V in C-PCM": 21.7}, "energy_without_thermal_terms_by_ωB97M-V_kJ_per_mol": -45.6, "centre": "Si2", "centre's_charge": 1.97, "centre's_neighbours": [{"atoms": "Si2–N5", "group": "NH(Si), which leaves", "length_ang": 1.718, "bond_order": 0.77, "charge": -1.2, "hydrogen_bonds_accepted": 0}, {"atoms": "Si2–F1", "group": "F", "length_ang": 1.709, "bond_order": 0.48, "charge": -0.65, "hydrogen_bonds_accepted": 0, "angle_from_the_leaving_atom": 91}, {"atoms": "Si2–F3", "group": "F", "length_ang": 1.703, "bond_order": 0.5, "charge": -0.66, "hydrogen_bonds_accepted": 0, "angle_from_the_leaving_atom": 93}, {"atoms": "Si2–F4", "group": "F", "length_ang": 1.645, "bond_order": 0.59, "charge": -0.61, "hydrogen_bonds_accepted": 0, "angle_from_the_leaving_atom": 121}, {"atoms": "Si2–O10", "group": "OH", "length_ang": 1.705, "bond_order": 0.6, "charge": -0.79, "hydrogen_bonds_accepted": 1, "angle_from_the_leaving_atom": 125}], "other_changing_bonds": [{"atoms": "F7–H19", "length_ang": 1.085, "bond_order": 0.47}, {"atoms": "F8–H19", "length_ang": 1.216, "bond_order": 0.35}, {"atoms": "O9–H17", "length_ang": 1.176, "bond_order": 0.45}, {"atoms": "O10–H17", "length_ang": 1.238, "bond_order": 0.38}]}, {"point": "intermediate 5", "what": "an adduct", "molecules": "Si₂H₅NOF₃⁻ + 2 HF + H₂O", "free_energy_at_25_C_kJ_per_mol": {"ωB97M-V": 11.8, "PBE0-D3(BJ)": 14.1, "r²SCAN-D4": 6.9, "LC-ωPBE-D3(BJ)": 15.3, "CCSD(T)": 18.2, "ωB97M-V in C-PCM": 8.1}, "energy_without_thermal_terms_by_ωB97M-V_kJ_per_mol": -62.8, "centre": "Si2", "centre's_charge": 1.96, "centre's_neighbours": [{"atoms": "Si2–N5", "group": "NH(Si), which leaves", "length_ang": 1.72, "bond_order": 0.77, "charge": -1.2, "hydrogen_bonds_accepted": 0}, {"atoms": "Si2–F1", "group": "F", "length_ang": 1.695, "bond_order": 0.51, "charge": -0.65, "hydrogen_bonds_accepted": 0, "angle_from_the_leaving_atom": 93}, {"atoms": "Si2–F3", "group": "F", "length_ang": 1.754, "bond_order": 0.44, "charge": -0.62, "hydrogen_bonds_accepted": 1, "angle_from_the_leaving_atom": 89}, {"atoms": "Si2–F4", "group": "F", "length_ang": 1.645, "bond_order": 0.58, "charge": -0.61, "hydrogen_bonds_accepted": 0, "angle_from_the_leaving_atom": 121}, {"atoms": "Si2–O10", "group": "OH", "length_ang": 1.686, "bond_order": 0.65, "charge": -0.84, "hydrogen_bonds_accepted": 1, "angle_from_the_leaving_atom": 125}]}, {"point": "saddle 7", "what": "Between the two ends of its descents, H11 moves from F7 to N5.", "unstable_mode_per_cm": "500i", "that_mode_mostly_changes": ["N5–H11", "F7–H11"], "free_energy_at_25_C_kJ_per_mol": {"ωB97M-V": 19.2, "PBE0-D3(BJ)": 15.5, "r²SCAN-D4": 7.3, "LC-ωPBE-D3(BJ)": 17.0, "CCSD(T)": 28.8, "ωB97M-V in C-PCM": 13.8}, "energy_without_thermal_terms_by_ωB97M-V_kJ_per_mol": -52.9, "centre": "Si2", "centre's_charge": 1.99, "centre's_neighbours": [{"atoms": "Si2–N5", "group": "NH₂(Si), which leaves", "length_ang": 1.804, "bond_order": 0.6, "charge": -1.07, "hydrogen_bonds_accepted": 0}, {"atoms": "Si2–F1", "group": "F", "length_ang": 1.687, "bond_order": 0.51, "charge": -0.65, "hydrogen_bonds_accepted": 0, "angle_from_the_leaving_atom": 90}, {"atoms": "Si2–F3", "group": "F", "length_ang": 1.711, "bond_order": 0.49, "charge": -0.64, "hydrogen_bonds_accepted": 0, "angle_from_the_leaving_atom": 89}, {"atoms": "Si2–F4", "group": "F", "length_ang": 1.636, "bond_order": 0.61, "charge": -0.6, "hydrogen_bonds_accepted": 0, "angle_from_the_leaving_atom": 118}, {"atoms": "Si2–O9", "group": "OH", "length_ang": 1.671, "bond_order": 0.71, "charge": -0.88, "hydrogen_bonds_accepted": 1, "angle_from_the_leaving_atom": 122}], "other_changing_bonds": [{"atoms": "N5–H11", "length_ang": 1.264, "bond_order": 0.45}, {"atoms": "F7–H11", "length_ang": 1.18, "bond_order": 0.37}]}, {"point": "intermediate 6", "what": "an adduct", "molecules": "Si₂H₆NOF₃ + HF₂⁻ + H₂O", "free_energy_at_25_C_kJ_per_mol": {"ωB97M-V": -7.6, "PBE0-D3(BJ)": -6.9, "r²SCAN-D4": -16.1, "LC-ωPBE-D3(BJ)": -6.6, "CCSD(T)": 0.5, "ωB97M-V in C-PCM": -9.1}, "energy_without_thermal_terms_by_ωB97M-V_kJ_per_mol": -84.8, "centre": "Si2", "centre's_charge": 2.0, "centre's_neighbours": [{"atoms": "Si2–N5", "group": "NH₂(Si), which leaves", "length_ang": 1.977, "bond_order": 0.43, "charge": -0.96, "hydrogen_bonds_accepted": 0}, {"atoms": "Si2–F1", "group": "F", "length_ang": 1.638, "bond_order": 0.58, "charge": -0.6, "hydrogen_bonds_accepted": 0, "angle_from_the_leaving_atom": 87}, {"atoms": "Si2–F3", "group": "F", "length_ang": 1.636, "bond_order": 0.58, "charge": -0.6, "hydrogen_bonds_accepted": 0, "angle_from_the_leaving_atom": 86}, {"atoms": "Si2–F4", "group": "F", "length_ang": 1.671, "bond_order": 0.55, "charge": -0.63, "hydrogen_bonds_accepted": 0, "angle_from_the_leaving_atom": 175}, {"atoms": "Si2–O10", "group": "OH", "length_ang": 1.634, "bond_order": 0.78, "charge": -0.94, "hydrogen_bonds_accepted": 0, "angle_from_the_leaving_atom": 92}]}, {"point": "saddle 8", "what": "Between the two ends of its descents, Si2–F7 forms.", "unstable_mode_per_cm": "97i", "that_mode_mostly_changes": ["Si2–F7"], "free_energy_at_25_C_kJ_per_mol": {"ωB97M-V": 18.1, "PBE0-D3(BJ)": 25.9, "r²SCAN-D4": 11.8, "LC-ωPBE-D3(BJ)": 22.7, "CCSD(T)": 31.2, "ωB97M-V in C-PCM": 19.4}, "energy_without_thermal_terms_by_ωB97M-V_kJ_per_mol": -61.7, "centre": "Si2", "centre's_charge": 1.97, "centre's_neighbours": [{"atoms": "Si2–N5", "group": "NH₂(Si), which leaves", "length_ang": 1.916, "bond_order": 0.48, "charge": -0.94, "hydrogen_bonds_accepted": 0}, {"atoms": "Si2–F1", "group": "F", "length_ang": 1.679, "bond_order": 0.53, "charge": -0.63, "hydrogen_bonds_accepted": 0, "angle_from_the_leaving_atom": 85}, {"atoms": "Si2–F3", "group": "F", "length_ang": 1.636, "bond_order": 0.58, "charge": -0.61, "hydrogen_bonds_accepted": 0, "angle_from_the_leaving_atom": 99}, {"atoms": "Si2–F4", "group": "F", "length_ang": 1.681, "bond_order": 0.51, "charge": -0.62, "hydrogen_bonds_accepted": 0, "angle_from_the_leaving_atom": 85}, {"atoms": "Si2–F7", "group": "F", "length_ang": 2.663, "bond_order": 0.08, "charge": -0.64, "hydrogen_bonds_accepted": 1, "angle_from_the_leaving_atom": 69}, {"atoms": "Si2–O9", "group": "OH", "length_ang": 1.657, "bond_order": 0.76, "charge": -0.93, "hydrogen_bonds_accepted": 0, "angle_from_the_leaving_atom": 152}]}, "intermediate 3", "saddle 4", "the products' complex"], "barrier_at_25_C_kJ_per_mol": {"ωB97M-V": 32.3, "PBE0-D3(BJ)": 34.6, "r²SCAN-D4": 31.3, "LC-ωPBE-D3(BJ)": 38.2, "CCSD(T)": 37.1, "ωB97M-V in C-PCM": 33.4}}, "other_minima": [{"point": "intermediate 7", "what": "an adduct", "molecules": "Si₂H₇NOF₄ + F⁻ + H₂O", "free_energy_at_25_C_kJ_per_mol": {"ωB97M-V": -40.1, "PBE0-D3(BJ)": -30.3, "r²SCAN-D4": -45.9, "LC-ωPBE-D3(BJ)": -37.9, "CCSD(T)": -29.5, "ωB97M-V in C-PCM": -37.3}, "energy_without_thermal_terms_by_ωB97M-V_kJ_per_mol": -121.1, "centre": "Si2", "centre's_charge": 1.98, "centre's_neighbours": [{"atoms": "Si2–N5", "group": "NH₂(Si), which leaves", "length_ang": 1.956, "bond_order": 0.44, "charge": -0.95, "hydrogen_bonds_accepted": 0}, {"atoms": "Si2–F1", "group": "F", "length_ang": 1.675, "bond_order": 0.54, "charge": -0.63, "hydrogen_bonds_accepted": 0, "angle_from_the_leaving_atom": 176}, {"atoms": "Si2–F3", "group": "F", "length_ang": 1.692, "bond_order": 0.5, "charge": -0.63, "hydrogen_bonds_accepted": 0, "angle_from_the_leaving_atom": 88}, {"atoms": "Si2–F4", "group": "F", "length_ang": 1.68, "bond_order": 0.53, "charge": -0.64, "hydrogen_bonds_accepted": 0, "angle_from_the_leaving_atom": 89}, {"atoms": "Si2–F8", "group": "F", "length_ang": 1.689, "bond_order": 0.52, "charge": -0.65, "hydrogen_bonds_accepted": 0, "angle_from_the_leaving_atom": 88}, {"atoms": "Si2–O10", "group": "OH₂", "length_ang": 1.861, "bond_order": 0.43, "charge": -0.74, "hydrogen_bonds_accepted": 0, "angle_from_the_leaving_atom": 87}]}], "ways_into_side_wells": [{"from": "intermediate 2", "to": "intermediate 7", "point": "saddle 9", "what": "Between the two ends of its descents, Si2–O10 forms.", "unstable_mode_per_cm": "72i", "that_mode_mostly_changes": ["Si2–O10"], "free_energy_at_25_C_kJ_per_mol": {"ωB97M-V": 5.3, "PBE0-D3(BJ)": 11.9, "r²SCAN-D4": -1.5, "LC-ωPBE-D3(BJ)": 9.8, "CCSD(T)": 10.9, "ωB97M-V in C-PCM": 10.0}, "energy_without_thermal_terms_by_ωB97M-V_kJ_per_mol": -71.8, "note": "By ωB97M-V, with the thermal terms, it lies under a neighbouring minimum, and so is no barrier from that side.", "centre": "Si2", "centre's_charge": 2.04, "centre's_neighbours": [{"atoms": "Si2–N5", "group": "NH₂(Si), which leaves", "length_ang": 1.908, "bond_order": 0.49, "charge": -0.97, "hydrogen_bonds_accepted": 0}, {"atoms": "Si2–F1", "group": "F", "length_ang": 1.657, "bond_order": 0.58, "charge": -0.62, "hydrogen_bonds_accepted": 0, "angle_from_the_leaving_atom": 171}, {"atoms": "Si2–F3", "group": "F", "length_ang": 1.64, "bond_order": 0.58, "charge": -0.59, "hydrogen_bonds_accepted": 0, "angle_from_the_leaving_atom": 87}, {"atoms": "Si2–F4", "group": "F", "length_ang": 1.622, "bond_order": 0.6, "charge": -0.6, "hydrogen_bonds_accepted": 0, "angle_from_the_leaving_atom": 93}, {"atoms": "Si2–F8", "group": "F", "length_ang": 1.635, "bond_order": 0.59, "charge": -0.6, "hydrogen_bonds_accepted": 0, "angle_from_the_leaving_atom": 87}, {"atoms": "Si2–O10", "group": "OH₂", "length_ang": 3.15, "bond_order": 0.05, "charge": -0.84, "hydrogen_bonds_accepted": 0, "angle_from_the_leaving_atom": 86}]}], "net_reaction": {"about": "That bond's reaction with the neutral reagent, between separate molecules in the continuum with no explicit water, each at 1 mol/L but for water, which is pure. Against eight measured equilibria, ωB97M-V's net reactions are 28 kJ/mol (109%) too favourable for the four in which HF replaces a borate's OH, and 6 (47%) off on average for the rest. Against the NBS tables (Wagman et al., J. Phys. Chem. Ref. Data 11, Suppl. 2, 1982), ωB97M-V in SMD hydrates a lone HF 14 kJ/mol (43%) too weakly, and a water 4 kJ/mol (16%) too strongly, which by itself makes the side with HF too high.", "smiles": "F + F[Si](F)(F)N[SiH3] >> F[Si](F)(F)F + N[SiH3]", "free_energy_at_25_C_kJ_per_mol": {"ωB97M-V": -42.2, "PBE0-D3(BJ)": -39.2, "r²SCAN-D4": -49.1, "LC-ωPBE-D3(BJ)": -36.0, "CCSD(T)": -45.0, "ωB97M-V in C-PCM": -45.2}, "energy_without_thermal_terms_by_ωB97M-V_kJ_per_mol": -36.1}, "other_saddles_or_held_points": {"about": "These are the structures' own B3LYP-D4 energies, with no thermal terms, above the reactants' complex. None is on the paths above.", "list": [{"between": ["the products' complex", "an adduct"], "is_a_saddle": false, "energy_kJ_per_mol": -50.8, "changing_bonds_ang": ["Si–N 3.42"]}, {"between": ["intermediate 2", "an adduct"], "is_a_saddle": true, "energy_kJ_per_mol": -21.8, "changing_bonds_ang": ["Si–F 2.85"]}, {"between": ["intermediate 1", "an adduct"], "is_a_saddle": true, "energy_kJ_per_mol": -14.3, "changing_bonds_ang": ["Si–O 2.42"]}, {"between": ["intermediate 3", "intermediate 1"], "is_a_saddle": true, "energy_kJ_per_mol": -14.0, "changing_bonds_ang": ["Si–O 3.30", "N–H 1.13", "F–H 1.38"]}, {"between": ["intermediate 3", "an adduct"], "is_a_saddle": true, "energy_kJ_per_mol": -9.1, "changing_bonds_ang": ["F–H 1.01", "F–H 2.79", "O–H 1.43"]}]}, "starts_in_the_search": 9163, "doubts": ["Some of these results are doubtful; see the notes after them."], "series": ["Si–NHSiH₃, with NH₂ or F on the centre, in which what changes is the number of F groups on the centre", "Si–NHSiH₃, with OH or F on the centre, in which what changes is the number of F groups on the centre", "SiF–NHSiH₃, with F or NHSiH₃ on the centre, in which what changes is the number of NHSiH₃ groups on the centre", "SiF₃ bound to N, in which what changes is the group that leaves", "SiF₃ bound to SiH₃ through a bridge, in which what changes is the bridge", "SiF₃–NHSiH₃ with each etchant"], "structures_ang": {"the separate cluster": ["F -2.493 -0.786 0.443", "Si -0.960 -1.150 0.191", "F -0.866 -1.523 -1.352", "F -0.737 -2.488 1.025", "N 0.131 0.044 0.590", "Si 0.981 1.204 -0.412", "H 0.312 0.137 1.595", "H 0.671 2.580 0.040", "H 0.517 0.998 -1.800", "H 2.444 0.985 -0.320"], "the reactants' complex": ["F 2.053 -1.624 0.579", "Si 1.543 -0.422 1.498", "F 0.865 -1.123 2.758", "F 2.895 0.246 2.021", "N 0.551 0.698 0.778", "Si 0.928 2.129 -0.145", "F -2.372 0.436 -1.593", "F -2.227 0.179 0.682", "O -0.393 -1.362 -2.156", "O -1.138 -2.343 0.426", "H -2.331 0.332 -0.510", "H 0.561 1.955 -1.571", "H 2.386 2.362 -0.034", "H 0.180 3.289 0.396", "H 0.452 -0.894 -2.073", "H -1.075 -0.662 -2.047", "H -0.463 0.474 0.810", "H -1.623 -1.522 0.649", "H -0.790 -2.146 -0.469"], "saddle 1": ["F -1.443 -2.043 -0.543", "Si 0.144 -1.916 -0.636", "F 0.755 -2.981 0.378", "F 0.452 -2.537 -2.086", "N 0.832 -0.396 -0.642", "Si 1.502 0.498 -1.988", "F -0.561 -1.013 1.841", "F 1.014 0.587 2.256", "O -0.550 2.633 1.166", "O -2.537 0.616 0.992", "H 0.919 0.078 0.261", "H 1.681 1.892 -1.525", "H 0.571 0.450 -3.140", "H 2.810 -0.052 -2.422", "H 0.252 -0.203 2.114", "H 0.110 2.040 1.576", "H -1.317 2.035 1.030", "H -2.757 0.363 0.083", "H -1.875 -0.053 1.286"], "intermediate 1": ["F -1.025 2.524 -0.003", "Si -0.936 1.049 -0.845", "F -1.557 1.772 -2.177", "F -2.066 0.412 0.157", "N 0.756 0.937 -0.509", "Si 1.763 2.221 0.103", "F -2.482 -3.843 0.445", "F -0.908 -0.441 -1.707", "O -0.442 -2.697 -0.232", "O 0.754 -1.118 1.655", "H 1.253 0.208 -1.022", "H 3.163 1.729 0.028", "H 1.670 3.474 -0.687", "H 1.451 2.534 1.518", "H -0.651 -1.968 -0.855", "H -1.644 -3.355 0.171", "H -0.017 -2.232 0.534", "H 0.758 -0.346 1.048", "H 0.160 -0.861 2.378"], "saddle 2": ["F 0.064 -1.573 2.795", "Si -0.970 -0.874 1.742", "F -2.566 -1.178 1.902", "F -1.119 0.448 2.791", "N -0.364 0.224 0.465", "Si -0.787 1.961 0.466", "F -0.809 -2.191 0.708", "F 2.079 0.110 0.493", "O 2.309 -0.738 -2.001", "O -0.430 -0.669 -2.332", "H 2.312 -0.396 -1.070", "H 0.029 2.663 1.475", "H -0.444 2.454 -0.888", "H -2.232 2.148 0.713", "H 0.856 0.168 0.513", "H 2.772 -0.064 -2.521", "H 0.556 -0.733 -2.304", "H -0.735 -1.578 -2.470", "H -0.522 -0.182 -0.479"], "intermediate 2": ["F 1.128 -2.515 1.882", "Si 0.808 -0.924 1.728", "F -0.525 -1.090 2.755", "F 1.475 0.125 2.784", "N -0.292 -0.341 0.425", "Si -2.035 -0.779 0.425", "F 2.126 -0.737 0.705", "F -0.171 2.134 0.405", "O 0.983 2.246 -1.928", "O 0.738 -0.468 -2.295", "H -0.243 0.814 0.450", "H -2.737 0.039 1.431", "H -2.521 -0.446 -0.933", "H -2.193 -2.225 0.678", "H 0.119 -0.527 -0.515", "H 0.573 2.274 -1.019", "H 1.905 2.515 -1.801", "H 0.013 -0.610 -2.922", "H 0.852 0.515 -2.256"], "saddle 3": ["F 0.132 -2.866 -1.356", "Si -0.704 -1.835 -0.424", "F 0.113 -1.552 0.970", "F -1.608 -2.995 0.340", "N 0.201 -0.310 -1.129", "Si 1.961 -0.096 -0.777", "F -0.983 1.812 -0.118", "F -2.026 -1.318 -1.235", "O 0.590 3.000 1.588", "O -2.314 0.166 1.396", "H -0.296 0.566 -0.766", "H 2.495 0.814 -1.813", "H 2.077 0.505 0.564", "H 2.623 -1.413 -0.845", "H -1.834 0.853 0.861", "H 1.302 2.369 1.766", "H 0.002 2.536 0.930", "H -1.772 0.052 2.190", "H 0.041 -0.290 -2.144"], "intermediate 3": ["F 0.911 -2.954 -0.655", "Si 0.148 -1.501 -0.271", "F -0.905 -2.270 0.817", "F 1.170 -0.607 -1.272", "N -0.782 0.186 0.165", "Si -2.196 0.652 -0.840", "F 2.754 0.631 1.310", "F -0.967 -1.710 -1.541", "O 1.129 2.464 0.177", "O 1.283 -1.189 1.078", "H -1.068 0.130 1.150", "H -2.700 1.935 -0.291", "H -1.745 0.862 -2.228", "H -3.248 -0.373 -0.718", "H 1.432 2.637 -0.727", "H -0.093 0.963 0.139", "H 1.819 1.880 0.567", "H 0.986 -1.518 1.939", "H 2.070 -0.220 1.201"], "saddle 4": ["F -3.378 -1.153 0.766", "Si -1.983 -0.583 0.126", "F -2.105 0.916 0.875", "F -1.668 -2.003 -0.740", "N 0.574 0.661 -1.354", "Si 1.485 -0.677 -1.930", "F 1.783 2.312 0.989", "F -2.394 0.137 -1.299", "O 0.733 0.795 2.566", "O -0.685 -0.922 1.146", "H 0.965 1.271 -0.634", "H 0.654 -1.409 -2.917", "H 1.819 -1.566 -0.788", "H 2.776 -0.341 -2.601", "H 0.123 1.263 3.158", "H 1.336 1.697 1.657", "H 0.018 1.201 -2.015", "H -0.222 -1.748 0.944", "H 0.169 0.149 2.048"], "the products' complex": ["F -0.485 -2.871 1.652", "Si -0.426 -2.035 0.164", "F -0.014 -3.481 -0.649", "F -2.091 -2.341 -0.066", "N 0.224 1.429 -0.802", "Si -1.179 2.154 0.101", "F 1.275 -1.746 0.461", "F -0.795 -0.566 0.969", "O 2.363 0.657 0.909", "O -0.336 -1.120 -1.348", "H 1.987 -0.252 0.839", "H -1.242 3.561 -0.353", "H -2.399 1.431 -0.296", "H -0.884 2.092 1.541", "H 0.012 0.416 -1.104", "H 2.214 0.920 1.830", "H 0.487 1.964 -1.638", "H 0.214 -1.557 -2.011", "H 1.074 1.345 -0.198"], "saddle 5": ["F 2.509 -1.455 0.121", "Si 1.800 -0.266 0.915", "F 1.123 -0.954 2.182", "F 3.025 0.589 1.480", "N 0.781 0.713 0.042", "Si 1.040 2.263 -0.716", "F -1.917 0.482 -0.877", "F -1.327 -1.198 -2.334", "O -2.301 -0.863 1.390", "O -0.452 -2.524 0.002", "H -1.620 -0.401 -1.684", "H 2.451 2.648 -0.489", "H 0.140 3.286 -0.131", "H 0.772 2.174 -2.171", "H -2.233 -0.280 0.595", "H -1.874 -0.362 2.102", "H -0.175 0.367 -0.134", "H -1.071 -2.042 0.591", "H -0.670 -2.177 -0.884"], "intermediate 4": ["F 1.727 -0.154 0.084", "Si 0.508 0.059 1.254", "F -0.791 0.133 2.333", "F 1.338 -0.900 2.295", "N 0.724 1.758 1.234", "Si 1.865 2.674 0.309", "F -2.900 -2.309 -1.866", "F -2.868 -1.442 0.295", "O -0.228 -1.684 -2.206", "O -0.538 -0.805 0.182", "H -2.923 -1.931 -0.897", "H 1.665 4.103 0.668", "H 1.670 2.537 -1.157", "H 3.276 2.317 0.609", "H -0.268 -1.128 -0.748", "H 0.338 -2.468 -2.288", "H 0.106 2.297 1.839", "H -1.551 -1.038 0.336", "H -1.149 -2.018 -2.276"], "saddle 6": ["F 1.420 -0.221 -1.052", "Si 0.325 1.063 -0.781", "F -0.856 2.266 -0.541", "F 0.440 1.488 -2.367", "N 1.379 1.746 0.392", "Si 2.915 1.145 0.908", "F -3.436 -0.105 0.158", "F -3.362 -2.404 0.176", "O -0.911 -2.523 -0.357", "O -0.857 -0.122 -0.456", "H 1.057 2.601 0.842", "H 3.428 2.092 1.934", "H 3.917 1.075 -0.188", "H 2.840 -0.203 1.529", "H -1.786 0.129 -0.233", "H -0.398 -2.866 0.394", "H -0.779 -1.356 -0.416", "H -1.898 -2.614 -0.116", "H -3.437 -1.190 0.174"], "intermediate 5": ["F -2.259 1.542 -0.980", "Si -1.186 0.771 0.081", "F -0.132 -0.055 1.214", "F -2.223 1.027 1.332", "N 0.084 1.881 -0.253", "Si 1.672 1.938 0.426", "F -0.173 -3.137 -0.365", "F -2.777 -1.075 -2.763", "O 1.426 -2.215 1.205", "O -1.441 -0.673 -0.752", "H 0.545 -2.817 0.276", "H 2.469 0.713 0.155", "H 2.373 3.088 -0.204", "H 1.675 2.152 1.897", "H 0.995 -1.334 1.299", "H 2.294 -2.041 0.806", "H -0.133 2.607 -0.934", "H -0.967 -1.487 -0.494", "H -2.241 -0.885 -1.945"], "saddle 7": ["F 0.484 1.164 -2.007", "Si -0.203 1.433 -0.490", "F -0.862 1.692 1.067", "F -0.112 3.051 -0.713", "N 1.205 0.618 0.288", "Si 1.711 1.065 1.944", "F 0.764 -1.786 0.342", "F -2.873 -3.612 -1.085", "O -1.567 0.598 -0.972", "O -1.052 -2.071 -1.555", "H 0.961 -0.622 0.319", "H 3.095 0.556 2.091", "H 0.827 0.398 2.919", "H 1.703 2.532 2.124", "H -1.356 -1.135 -1.506", "H 2.008 0.635 -0.351", "H -2.262 0.553 -0.297", "H -2.119 -2.964 -1.266", "H -0.352 -2.107 -0.853"], "intermediate 6": ["F -1.845 -1.341 -1.622", "Si -0.522 -0.387 -1.779", "F 0.921 -1.157 -1.816", "F -0.627 -0.456 -3.446", "N -0.354 -0.489 0.188", "Si -0.691 -2.064 0.992", "F 1.032 2.790 1.594", "F -0.976 2.356 0.579", "O 2.280 0.491 0.911", "O -0.645 1.242 -1.753", "H 0.068 2.598 1.120", "H -0.012 -2.053 2.306", "H -0.149 -3.140 0.140", "H -2.152 -2.184 1.163", "H -0.742 1.710 -0.883", "H 1.931 1.376 1.165", "H -0.942 0.246 0.608", "H 0.618 -0.187 0.419", "H 2.807 0.651 0.113"], "saddle 8": ["F 0.287 -1.031 1.148", "Si 0.404 -0.705 -0.495", "F 0.391 -2.265 -0.988", "F 0.280 -0.035 -2.031", "N -1.486 -0.405 -0.398", "Si -2.461 -0.415 -1.928", "F -0.119 1.765 0.353", "F 1.136 2.189 2.215", "O 1.973 -0.187 -0.383", "O 3.059 0.336 2.120", "H -1.538 0.528 0.045", "H -2.280 0.885 -2.596", "H -2.031 -1.559 -2.751", "H -3.868 -0.587 -1.502", "H 2.370 1.029 2.263", "H 0.512 1.982 1.297", "H -1.884 -1.050 0.296", "H 2.357 -0.150 0.522", "H 2.899 -0.325 2.810"], "intermediate 7": ["F 1.625 -2.604 0.798", "Si 1.173 -1.105 0.201", "F 2.003 -0.297 1.435", "F 2.496 -0.971 -0.825", "N 0.538 0.637 -0.422", "Si 1.306 2.119 0.265", "F -2.087 0.231 0.562", "F 0.236 -1.802 -1.018", "O -3.079 -0.679 -1.722", "O -0.311 -1.149 1.324", "H -0.487 0.695 -0.277", "H 2.766 2.038 0.083", "H 0.897 2.239 1.675", "H 0.767 3.260 -0.512", "H -3.964 -0.299 -1.818", "H -2.744 -0.325 -0.861", "H 0.650 0.630 -1.443", "H -0.605 -2.050 1.531", "H -1.179 -0.568 1.023"], "saddle 9": ["F 2.080 -2.470 0.570", "Si 1.502 -1.024 0.005", "F 1.767 -0.343 1.474", "F 2.755 -0.714 -0.976", "N 0.609 0.597 -0.459", "Si 1.282 2.171 0.119", "F -1.834 0.439 0.505", "F 0.336 -1.805 -0.834", "O -2.967 -0.601 -1.600", "O -0.977 -1.614 1.856", "H -0.395 0.538 -0.093", "H 2.754 2.122 0.038", "H 0.812 2.372 1.502", "H 0.744 3.218 -0.777", "H -3.761 -0.080 -1.786", "H -2.568 -0.181 -0.790", "H 0.499 0.615 -1.481", "H -1.259 -2.394 1.359", "H -1.380 -0.846 1.368"]}, "notes_on_the_results": {"doubts": ["By ωB97M-V, the way into intermediate 7 is within 4 kJ/mol of the highest top still to be crossed, so it's uncertain whether that minimum is reached. With it the barrier is 44 kJ/mol."]}, "run_times": ["search by a learned potential (OrbMol-v2) plus a model of solvation, 3 runs (9 to 19 atoms): 114 to 1,415 s each on 16 vCPUs (AMD EPYC, Intel Xeon).", "convergence of saddles, with the descents to their ends, by B3LYP-D4 in C-PCM water, in PySCF, 15 runs (19 atoms): 226 to 720 s each on 8 vCPUs (AMD EPYC, Intel Xeon).", "relaxation of the lowest candidates by B3LYP-D4 in C-PCM water, in PySCF, 12 runs (19 atoms): 46 to 381 s each on 8 vCPUs (AMD EPYC, Intel Xeon).", "vibrations by B3LYP-D4 in C-PCM water, in PySCF, 18 runs (19 atoms): 236 to 500 s each on 16 vCPUs (AMD EPYC, Intel Xeon).", "def2-TZVPD single points in PySCF, in four functionals in SMD water, and in ωB97M-V also in C-PCM and a vacuum, 28 runs (2 to 19 atoms): 11 to 670 s each on 4 vCPUs (AMD EPYC, Intel Xeon).", "search by a learned potential (OrbMol-v2) plus a model of solvation, 4 runs (2 to 10 atoms): 11 to 213 s each on 4 vCPUs (AMD EPYC, Intel Xeon).", "relaxation of the lowest candidates by B3LYP-D4 in C-PCM water, in PySCF, 7 runs (2 to 10 atoms): 12 to 163 s each on 4 vCPUs (AMD EPYC, Intel Xeon).", "vibrations by B3LYP-D4 in C-PCM water, in PySCF, 7 runs (2 to 10 atoms): 7 to 110 s each on 4 vCPUs (AMD EPYC)."]}